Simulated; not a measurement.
{"reaction": "[Ce(C₁₀H₁₃N₂O₈)(H₂O)₂] ⇌ [Ce(C₁₀H₁₂N₂O₈)(H₂O)₂]⁻ + H⁺", "what": "Loss of a proton from Ce(III) with 1 × ethylenediaminetetraacetate, at a net charge of 0", "ligand": {"name": "ethylenediaminetetraacetate", "as_a_neutral_molecule": "C₁₀H₁₆N₂O₈", "SMILES_without_its_movable_protons,_and_with_its_donors_numbered": "[O-:3]C(=[O:7])C[N:1](CC([O-:4])=[O:8])CC[N:2](CC([O-:5])=[O:9])CC([O-:6])=[O:10]"}, "about": "An equilibrium in water at 25 °C and infinite dilution, of the sort that decides what wet etches, cleans and polishes dissolve and keep in solution. A complex here has one central atom, and is given in its lowest form found, with whatever number of bound waters that has. Ions and ligands are crossed to fill series, so many of these species would really precipitate, polymerise or react further, or form too slowly to be seen, and none of that is considered.", "series": ["Loss of a proton from M(III) with 1 × ethylenediaminetetraacetate, at a net charge of 0", "Loss of a proton from Ce(III) with 1 × L, at a net charge of 0", "Loss of a proton from Ce(III) with n × ethylenediaminetetraacetate, at a net charge of +4 − 4n", "Loss of a proton from Ce(III) with 1 × ethylenediaminetetraacetate, at a net charge of q"], "method": {"solvent": "There are two models of the water, both inside a continuum. The fuller one gives each solute 12 explicit outer waters, beyond any that are bound to its centre. The other has no outer waters. The continuum has no hydrogen bonds, and hydrates small or highly charged ions too weakly, so without outer waters a reaction that neutralises charge is often too favourable by many powers of ten.", "structures": "The learned potential OrbMol-v2, with a cheap continuum and corrections from DFT, searched the number of bound waters, the donors, the protons' places, the shape and the conformation. The lowest forms were then relaxed in B3LYP-D4 by PySCF, in C-PCM water with SMD's radii, with def2-SVP on H to F, def2-TZVP on heavier atoms (less the main groups' f functions), and diffuse functions on N, chalcogens and halogens. They were ranked by their free energy in ωB97M-V, the main method, less 8 kJ/mol for each bound water, which is our estimate of its gain from outer waters. The lowest was given outer waters, as were any close second and any likely form with one or two more bound waters, which may last only among outer ones. The lowest of those was then taken, by that method and the potential's vibrations, or by DFT's own where those were in doubt. It's used in every method. The model with no outer waters uses the form from which that cluster was begun, which needn't be its own lowest. Except under its clusters, a species is described below as it is with no outer waters.", "outer_waters": "The learned potential searched about 250 arrangements of the outer waters on that form, and B3LYP-D4 relaxed the whole of the likeliest cluster in which the solute keeps its protons and ligands. Its vibrations are from one-sided differences of DFT's forces, less the potential's estimate of their anharmonic error. A solute X has the chemical potential of X(H₂O)₁₂, less that of (H₂O)₁₂ at a twelfth of the liquid's concentration. One minimum so stands for the liquid's many arrangements. Bound waters may come off as it relaxes, which leaves more than 12 outer ones, and those further ones are subtracted at water's own chemical potential. The solute's conformation isn't searched again among the waters, so it may keep an inner hydrogen bond that they would really open. A free ligand, or an ion with only water's ligands, usually has the mean of two or three independent searches. Any CCSD(T) value with outer waters is ωB97M-V's, plus what CCSD(T) changes in the reaction without them, in which each proton is for this counted as H₃O⁺ less H₂O. There is none if a species has another form among the waters.", "free_energies": "All methods share the terms for nuclear motion: a rigid rotor with B3LYP-D4's unscaled harmonic vibrations, from differences of its forces, with Grimme's free-rotor entropy for modes under about 100 cm⁻¹. Small imaginary wavenumbers, which waters' nearly free turns often give, count as real. The terms include the spin's multiplicity and the symmetry number, which for a complex and its clusters is that of its donors on the nearest ideal polyhedron, halved if it's chiral and its ligand isn't. A linear complex has the whole molecule's, if that is larger. Other forms, conformers and orbital degeneracy aren't counted. Solutes are at 1 mol/L, and water is the pure liquid.", "stand_ins": "So it searched again, with a closed-shell element standing in for the centre, for the forms and outer waters of [Ce(C₁₀H₁₃N₂O₈)(H₂O)₂], and for the forms and outer waters of [Ce(C₁₀H₁₂N₂O₈)(H₂O)₂]⁻. DFT relaxed both results with the real element, and the second was taken if it was clearly lower or a new form.", "energies": "Final energies are single points by PySCF, in the def2-TZVPD basis with density fitting, in SMD's continuum of water at 25 °C, with SMD18's radii for Br and I and at least 2 Å for each metal. Elements past Kr have def2's scalar-relativistic core potentials, and there is no other relativity, no spin–orbit coupling and no counterpoise correction. The second continuum is C-PCM, with 1.2 times the van der Waals radii (1.32 Å for H, and at least 2.4 Å for metals) and no surface tensions. The values in a vacuum are on the same structures. There most ions with two or more negative charges don't bind their last electrons, which only the basis holds in. Ce has def2-TZVP, with no diffuse functions. Open shells are unrestricted. Several fillings of the centre's open shell were tried where its levels lie close. ", "water": "With outer waters, a water molecule's chemical potential is the step from (H₂O)₁₂ to (H₂O)₁₃, by the means of about 16 searches of each. Without them, it's that of one molecule in the continuum, at 55.34 mol/L.", "protons": "With outer waters, the proton's chemical potential is calculated, as the step from (H₂O)₁₂ to H⁺(H₂O)₁₂. Without them it isn't calculated: its hydration free energy is −1112.5 kJ/mol, which Tissandier and colleagues derived from measurements (as given by Kelly, Cramer and Truhlar, J. Phys. Chem. B 111, 408).", "properties": "Charges, spins and Wiberg's bond orders are of ωB97M-V's orbitals in SMD, in intrinsic atomic orbitals that are built on the free atoms' Hartree–Fock orbitals. The frontier levels are that calculation's too, where the lowest empty one is often a diffuse state, and the dipole is about the centre of mass.", "tests": "Of 464 species that were searched again with twice the starts, 13 came out over 14 kJ/mol lower with outer waters, which is 2.5 powers of ten in a constant, and 13 as much higher. The largest fall was 25 kJ/mol. Of 925 searches of outer waters on ions that had several, 1 ended over 25 kJ/mol above their middle one, or the lower of two. Such a stray is left out, but wouldn't be noticed in a complex with a ligand, which nearly always has only one. In 189 reactions with no outer waters, ωB97M-V/def2-QZVPPD was 2.9 kJ/mol from the main method on average (4.2% of their free energies' mean size). In 189 reactions with no outer waters, ωB97M-V by Psi4 was 0.9 kJ/mol from the main method on average (1.3% of their free energies' mean size).", "runs": "The runs below include those on rival forms, whose warnings needn't apply to the forms that are used."}, "results": [{"model": "with 12 outer waters", "equation": "[Ce(C₁₀H₁₃N₂O₈)(H₂O)₂] ⇌ [Ce(C₁₀H₁₂N₂O₈)(H₂O)₂]⁻ + H⁺", "known_error": "Against 183 pKa values of complexes and oxoacids that were measured, or follow from measured constants, ωB97M-V's values with 12 outer waters were 1.6 powers of ten off on average (26% of their mean size), with a mean error of −0.3. The other methods' average misses were: PBE0-D3(BJ) 2.2, r²SCAN-D4 2.6, CCSD(T) 2.1 (on 81). Between like-charged cases that differ only in the ion or the ligand, the 1548 changes were off by 55% of their measured mean size, and 90% of the 1221 of a power of ten or more had the right sign. Within one oxidation state, the 563 changes were off by 80% of their measured mean size, and 85% of the 362 of a power of ten or more had the right sign. The check of ωB97M-V, whose marks were 2 powers of ten, 50% and 85%, was missed. For the 50 with this case's charges, the mean error was −1.0, with a standard deviation of 2.2. For the 13 with this ligand, the mean error was −0.3, with a standard deviation of 1.9. Too few have this ion to give an error for those.", "scatter": "Independent searches of one solute's outer waters scatter by about 6 kJ/mol, which here is a standard deviation of about 1.4 in the value.", "pKa": {"ωB97M-V": 2.6, "PBE0-D3(BJ)": 3.9, "r²SCAN-D4": 3.3}, "agreement": "The 3 methods agree in sign, and span 1.3, or 50% of ωB97M-V's value. They share the structures and the model of the water, whose errors aren't in that spread."}, {"model": "with no outer waters", "equation": "[Ce(C₁₀H₁₃N₂O₈)(H₂O)₂] ⇌ [Ce(C₁₀H₁₂N₂O₈)(H₂O)₂]⁻ + H⁺", "known_error": "Against 184 pKa values of complexes and oxoacids that were measured, or follow from measured constants, ωB97M-V's values with no outer waters were 3.7 powers of ten off on average (61% of their mean size), with a mean error of −1.6. The other methods' average misses were: PBE0-D3(BJ) 3.7, r²SCAN-D4 3.6, LC-ωPBE-D3(BJ) 3.8, CCSD(T) 4.3 (on 98). Between like-charged cases that differ only in the ion or the ligand, the 1583 changes were off by 91% of their measured mean size, and 87% of the 1256 of a power of ten or more had the right sign. Within one oxidation state, the 564 changes were off by 118% of their measured mean size, and 85% of the 363 of a power of ten or more had the right sign. The check of ωB97M-V, whose marks were 2 powers of ten, 50% and 85%, was missed. For the 51 with this case's charges, the mean error was −1.4, with a standard deviation of 3.9. For the 13 with this ligand, the mean error was +0.3, with a standard deviation of 4.3. Too few have this ion to give an error for those.", "pKa": {"ωB97M-V": 0.3, "PBE0-D3(BJ)": 2.7, "r²SCAN-D4": 1.6, "LC-ωPBE-D3(BJ)": 2.9}, "agreement": "The 4 methods agree in sign, and span 2.6. They share the structures and the model of the water, whose errors aren't in that spread.", "in_another_continuum": {"ωB97M-V in C-PCM": -1.2}}], "free_energy's_parts_kJ_per_mol": {"ωB97M-V energy in a vacuum": 1250.4, "ωB97M-V SMD solvation": -86.5, "the protons' cited hydration": -1112.5, "B3LYP-D4 nuclear motion, with spin and symmetry": -49.9, "total with no outer waters": 1.5, "ωB97M-V change to the model with outer waters": 13.4, "total with 12 outer waters": 15.0}, "species": [{"species": "[Ce(C₁₀H₁₃N₂O₈)(H₂O)₂]", "spin": "doublet", "spins_tried": ["doublet"], "ωB97M-V_⟨S²⟩": 0.751, "coordination_number": 8, "shape": "distorted dodecahedral", "bonds_to_the_centre": [{"donor": "carboxyl O of C₁₀H₁₃N₂O₈", "B3LYP-D4_lengths_Å": [2.411, 2.416, 2.419, 2.63], "ωB97M-V_bond_orders": [0.46, 0.45, 0.46, 0.26]}, {"donor": "amine N of C₁₀H₁₃N₂O₈", "B3LYP-D4_lengths_Å": [2.732, 2.79], "ωB97M-V_bond_orders": [0.27, 0.24]}, {"donor": "H₂O", "B3LYP-D4_lengths_Å": [2.629, 2.629], "ωB97M-V_bond_orders": [0.27, 0.27]}], "ωB97M-V_charges_e": {"Ce": 1.38, "C₁₀H₁₃N₂O₈": -1.68, "H₂O, on average": 0.15}, "ωB97M-V_spin_on_the_centre": 1.01, "the_ligands'_movable_protons_are_on": {"carboxyl O": 1}, "most_positive_proton": {"on": "O", "ωB97M-V_charge_e": 0.439, "B3LYP-D4_bond_length_Å": 0.978}, "ωB97M-V_levels_eV": {"highest filled": -8.473, "lowest empty": 0.483}, "ωB97M-V_dipole_D": 22.09, "ωB97M-V_SMD_solvation_energy_kJ_per_mol": -333.6, "B3LYP-D4_zero_point_energy_kJ_per_mol": 774.3, "symmetry_number": 1.0, "searched": {"relaxations by the learned potential": 540, "constitutions ranked by DFT": 56, "forms that DFT began to relax": 27}, "other_forms": [{"form": "[Ce(C₁₀H₁₃N₂O₈)(H₂O)]", "spin": "doublet", "shape": "pentagonal bipyramidal", "donors": {"carboxyl O of C₁₀H₁₃N₂O₈": 4, "amine N of C₁₀H₁₃N₂O₈": 2, "H₂O": 1}, "the_ligands'_movable_protons_are_on": {"carboxyl O": 1}, "free_energy_above_it_with_no_outer_waters_kJ_per_mol": {"ωB97M-V": 6.3, "PBE0-D3(BJ)": 1.8, "r²SCAN-D4": 4.1, "LC-ωPBE-D3(BJ)": 1.5}}, {"form": "[Ce(C₁₀H₁₃N₂O₈)]", "spin": "doublet", "shape": "octahedral", "donors": {"carboxyl O of C₁₀H₁₃N₂O₈": 4, "amine N of C₁₀H₁₃N₂O₈": 2}, "the_ligands'_movable_protons_are_on": {"carboxyl O": 1}, "free_energy_above_it_with_no_outer_waters_kJ_per_mol": {"ωB97M-V": 17.1, "PBE0-D3(BJ)": 10.7, "r²SCAN-D4": 15.8, "LC-ωPBE-D3(BJ)": 8.4}}], "B3LYP-D4_harmonic_wavenumbers_cm⁻¹": "26 36 44 47 56 58 66 68 83 90 97 102 110 118 124 138 150 155 178 192 200 209 216 227 236 246 252 255 261 337 345 348 360 362 364 416 444 450 474 498 511 555 582 596 612 643 658 685 717 734 739 850 868 918 934 936 942 974 988 992 1000 1014 1039 1087 1129 1136 1140 1188 1198 1241 1271 1277 1281 1314 1328 1334 1345 1349 1357 1390 1400 1402 1405 1413 1424 1434 1440 1446 1457 1469 1475 1566 1569 1609 1611 1618 1720 3014 3023 3033 3037 3038 3042 3097 3098 3103 3104 3118 3134 3678 3758 3759 3837 3837", "B3LYP-D4_atoms_Å": "Ce 0.000 0.000 0.000; O -1.431 1.937 -0.103; C -2.310 2.319 0.744; O -3.014 3.338 0.621; C -2.556 1.411 1.951; N -1.416 0.555 2.339; C -1.892 -0.707 2.909; C -2.358 -1.657 1.833; O -1.995 -1.579 0.665; O -3.161 -2.606 2.273; C -0.515 1.243 3.293; C 0.339 2.321 2.645; N 1.268 1.799 1.619; C 2.407 1.087 2.227; C 2.162 -0.396 2.514; O 1.300 -0.991 1.780; O 2.844 -0.953 3.394; C 1.746 2.880 0.745; C 2.274 2.368 -0.599; O 1.819 1.240 -1.002; O 3.066 3.080 -1.241; H -2.903 2.018 2.805; H -3.402 0.773 1.652; H -2.690 -0.571 3.660; H -1.059 -1.222 3.413; H 0.120 0.486 3.768; H -1.106 1.711 4.102; H 0.902 2.838 3.444; H -0.300 3.078 2.174; H 3.255 1.100 1.524; H 2.747 1.592 3.147; H 2.516 3.501 1.234; H 0.899 3.540 0.503; O 0.794 -2.306 -0.982; O -1.061 -0.236 -2.394; H -1.814 0.360 -2.533; H 1.191 -2.883 -0.311; H 0.124 -2.853 -1.423; H -1.379 -1.113 -2.664; H -3.376 -3.231 1.552", "its_clusters_with_outer_waters": [{"hydrogen_bonds_given_to_the_outer_waters": 5, "hydrogen_bonds_taken_from_them": 8, "ωB97M-V_charge_on_them_e": -0.12, "B3LYP-D4_bonds_to_the_centre_Å": {"carboxyl O of C₁₀H₁₃N₂O₈": [2.416, 2.445, 2.456, 2.493], "amine N of C₁₀H₁₃N₂O₈": [2.771, 2.801], "H₂O": [2.581, 2.623]}, "ωB97M-V_chemical_potential_less_that_with_no_outer_waters_kJ_per_mol": -36.3}], "the_first_cluster's_B3LYP-D4_atoms_Å": "Ce 0.000 0.000 0.000; O -1.106 2.145 0.120; C -1.998 2.509 0.942; O -2.533 3.646 0.925; C -2.489 1.487 1.965; N -1.496 0.458 2.324; C -2.163 -0.792 2.707; C -2.522 -1.628 1.501; O -2.022 -1.404 0.394; O -3.336 -2.619 1.711; C -0.593 0.917 3.404; C 0.406 1.973 2.958; N 1.333 1.518 1.897; C 2.395 0.648 2.433; C 2.048 -0.837 2.514; O 1.068 -1.252 1.809; O 2.772 -1.570 3.218; C 1.911 2.664 1.182; C 2.366 2.331 -0.236; O 2.021 1.198 -0.713; O 2.994 3.205 -0.872; H -2.866 2.009 2.861; H -3.355 1.003 1.486; H -3.057 -0.634 3.335; H -1.468 -1.412 3.295; H -0.068 0.040 3.801; H -1.183 1.339 4.239; H 0.974 2.299 3.848; H -0.123 2.862 2.591; H 3.269 0.694 1.766; H 2.736 0.994 3.424; H 2.751 3.126 1.731; H 1.141 3.440 1.067; O 0.575 -2.248 -1.224; O -1.419 0.119 -2.152; H -0.956 0.658 -2.848; H 0.804 -2.929 -0.550; H 1.316 -2.232 -1.885; H -1.617 -0.762 -2.525; H -3.360 -3.230 0.860; O -3.215 -4.157 -0.312; H -2.485 -4.750 0.010; H -2.809 -3.656 -1.059; O 2.463 0.575 -3.309; H 2.315 0.786 -2.351; H 3.147 1.234 -3.563; O -1.866 -2.753 -2.376; H -1.762 -3.267 -3.191; H -0.955 -2.680 -1.995; O 0.878 -3.828 1.006; H 1.722 -4.176 1.373; H 0.825 -2.934 1.427; O 2.521 -2.123 -3.105; H 2.620 -1.146 -3.244; H 3.384 -2.423 -2.784; O 0.607 4.078 -2.526; H -0.023 4.478 -1.880; H 1.422 3.903 -2.021; O 3.265 -4.152 2.381; H 3.075 -3.251 2.745; H 3.235 -4.744 3.147; O -1.181 -5.600 0.755; H -0.825 -6.315 0.206; H -0.430 -4.964 0.870; O 4.201 2.746 -3.312; H 3.953 3.484 -3.888; H 3.760 2.938 -2.447; O -1.150 5.300 -0.775; H -1.691 4.705 -0.196; H -1.793 5.854 -1.242; O -0.021 1.707 -3.835; H 0.117 2.560 -3.357; H 0.862 1.273 -3.781; O -4.441 4.498 2.702; H -5.241 3.981 2.525; H -3.769 4.141 2.073"}, {"species": "[Ce(C₁₀H₁₂N₂O₈)(H₂O)₂]⁻", "spin": "doublet", "spins_tried": ["doublet"], "ωB97M-V_⟨S²⟩": 0.751, "coordination_number": 8, "shape": "distorted dodecahedral", "bonds_to_the_centre": [{"donor": "carboxyl O of C₁₀H₁₂N₂O₈", "B3LYP-D4_lengths_Å": [2.423, 2.436, 2.461, 2.465], "ωB97M-V_bond_orders": [0.44, 0.43, 0.42, 0.41]}, {"donor": "amine N of C₁₀H₁₂N₂O₈", "B3LYP-D4_lengths_Å": [2.742, 2.752], "ωB97M-V_bond_orders": [0.26, 0.26]}, {"donor": "H₂O", "B3LYP-D4_lengths_Å": [2.642, 2.643], "ωB97M-V_bond_orders": [0.26, 0.26]}], "ωB97M-V_charges_e": {"Ce": 1.34, "C₁₀H₁₂N₂O₈": -2.63, "H₂O, on average": 0.15}, "ωB97M-V_spin_on_the_centre": 1.01, "most_positive_proton": {"on": "O", "ωB97M-V_charge_e": 0.426, "B3LYP-D4_bond_length_Å": 0.971}, "ωB97M-V_levels_eV": {"highest filled": -8.204, "lowest empty": 0.542}, "ωB97M-V_dipole_D": 5.95, "ωB97M-V_SMD_solvation_energy_kJ_per_mol": -420.0, "B3LYP-D4_zero_point_energy_kJ_per_mol": 741.8, "symmetry_number": 1.0, "searched": {"relaxations by the learned potential": 1152, "constitutions ranked by DFT": 79, "forms that DFT began to relax": 15}, "other_forms": [{"form": "[Ce(C₁₀H₁₂N₂O₈)(H₂O)]⁻", "spin": "doublet", "shape": "pentagonal bipyramidal", "donors": {"carboxyl O of C₁₀H₁₂N₂O₈": 4, "amine N of C₁₀H₁₂N₂O₈": 2, "H₂O": 1}, "free_energy_above_it_with_no_outer_waters_kJ_per_mol": {"ωB97M-V": 2.9, "PBE0-D3(BJ)": -2.2, "r²SCAN-D4": 2.1, "LC-ωPBE-D3(BJ)": -2.7}}, {"form": "[Ce(C₁₀H₁₂N₂O₈)]⁻", "spin": "doublet", "shape": "octahedral", "donors": {"carboxyl O of C₁₀H₁₂N₂O₈": 4, "amine N of C₁₀H₁₂N₂O₈": 2}, "free_energy_above_it_with_no_outer_waters_kJ_per_mol": {"ωB97M-V": 12.4, "PBE0-D3(BJ)": 5.9, "r²SCAN-D4": 7.7, "LC-ωPBE-D3(BJ)": 3.9}}], "B3LYP-D4_harmonic_wavenumbers_cm⁻¹": "30 42 47 53 58 64 68 81 88 90 97 103 107 113 116 126 156 166 182 186 199 207 215 220 241 248 256 270 277 340 351 353 359 362 368 423 444 450 476 502 550 564 596 608 633 668 714 720 736 741 851 872 934 937 940 941 974 989 993 999 1013 1039 1085 1130 1134 1141 1194 1239 1269 1277 1280 1318 1330 1338 1348 1350 1353 1389 1403 1404 1407 1410 1418 1434 1437 1445 1450 1468 1474 1563 1569 1602 1602 1605 1614 3007 3016 3029 3029 3035 3036 3096 3097 3100 3102 3114 3128 3760 3761 3838 3840", "B3LYP-D4_atoms_Å": "Ce 0.000 0.000 0.000; O 1.156 -1.956 -0.946; C 0.647 -2.799 -1.761; O 1.294 -3.662 -2.386; C -0.860 -2.689 -2.021; N -1.589 -2.051 -0.917; C -1.747 -2.993 0.205; C -1.774 -2.351 1.594; O -1.149 -1.244 1.732; O -2.342 -2.960 2.519; C -2.892 -1.520 -1.372; C -3.469 -0.463 -0.443; N -2.619 0.741 -0.331; C -2.689 1.572 -1.548; C -1.678 1.217 -2.641; O -0.587 0.669 -2.268; O -1.944 1.533 -3.817; C -2.977 1.533 0.853; C -1.861 2.489 1.289; O -0.669 2.171 0.957; O -2.166 3.484 1.975; H -0.965 -2.066 -2.922; H -1.266 -3.687 -2.266; H -2.643 -3.624 0.072; H -0.881 -3.672 0.228; H -3.629 -2.339 -1.465; H -2.759 -1.106 -2.380; H -3.609 -0.877 0.563; H -4.475 -0.189 -0.813; H -3.708 1.568 -1.972; H -2.460 2.615 -1.283; H -3.138 0.850 1.701; H -3.914 2.099 0.707; O 1.626 -0.043 2.084; O 2.212 1.270 -0.690; H 1.175 -0.229 2.923; H 2.138 0.766 2.244; H 3.023 0.741 -0.634; H 2.406 2.081 -0.193", "its_clusters_with_outer_waters": [{"hydrogen_bonds_given_to_the_outer_waters": 3, "hydrogen_bonds_taken_from_them": 11, "ωB97M-V_charge_on_them_e": -0.46, "B3LYP-D4_bonds_to_the_centre_Å": {"carboxyl O of C₁₀H₁₂N₂O₈": [2.424, 2.44, 2.484, 2.507], "amine N of C₁₀H₁₂N₂O₈": [2.777, 2.783], "H₂O": [2.602, 2.605]}, "ωB97M-V_chemical_potential_less_that_with_no_outer_waters_kJ_per_mol": -30.0}], "the_first_cluster's_B3LYP-D4_atoms_Å": "Ce 0.000 0.000 0.000; O 1.328 -1.609 -1.347; C 0.877 -2.604 -2.019; O 1.569 -3.572 -2.384; C -0.596 -2.511 -2.411; N -1.419 -1.999 -1.304; C -1.661 -3.072 -0.322; C -1.842 -2.597 1.115; O -1.228 -1.529 1.452; O -2.527 -3.289 1.895; C -2.685 -1.428 -1.814; C -3.440 -0.606 -0.781; N -2.702 0.590 -0.314; C -2.778 1.685 -1.301; C -1.718 1.608 -2.397; O -0.564 1.192 -2.033; O -1.992 1.985 -3.552; C -3.205 1.035 0.993; C -2.209 1.886 1.776; O -0.975 1.805 1.441; O -2.623 2.578 2.725; H -0.642 -1.796 -3.247; H -0.957 -3.486 -2.779; H -2.518 -3.699 -0.619; H -0.778 -3.730 -0.286; H -3.355 -2.237 -2.162; H -2.448 -0.816 -2.694; H -3.678 -1.224 0.094; H -4.409 -0.309 -1.220; H -3.782 1.746 -1.751; H -2.589 2.642 -0.790; H -3.395 0.153 1.622; H -4.161 1.580 0.908; O 1.875 -0.687 1.672; O 1.818 1.850 -0.201; H 1.828 0.012 2.361; H 2.713 -0.582 1.166; H 2.668 1.620 0.203; H 1.524 2.691 0.227; O 1.743 -3.548 1.621; H 2.395 -3.695 0.902; H 1.722 -2.576 1.727; O 0.947 1.272 3.389; H 1.327 2.026 3.863; H 0.288 1.647 2.762; O -5.709 -0.459 3.321; H -5.511 0.498 3.420; H -4.883 -0.923 3.591; O 1.801 0.531 -3.290; H 1.795 -0.318 -2.809; H 1.013 0.979 -2.903; O -3.445 -1.897 4.098; H -2.663 -1.353 4.319; H -3.129 -2.429 3.327; O 3.773 -0.921 -0.327; H 2.943 -1.217 -0.772; H 4.085 -0.181 -0.895; O 0.593 4.002 0.938; H -0.063 3.338 1.253; H 0.984 4.372 1.743; O -5.206 2.298 3.556; H -4.270 2.429 3.258; H -5.219 2.591 4.480; O -0.306 0.605 -5.363; H 0.493 0.445 -4.828; H -0.885 1.125 -4.761; O 3.627 -3.863 -0.515; H 2.968 -3.778 -1.243; H 4.008 -2.968 -0.445; O 4.301 1.134 -2.191; H 3.407 1.045 -2.598; H 4.294 2.009 -1.774; O -0.804 -0.851 4.087; H -0.214 -0.073 4.039; H -0.932 -1.112 3.144"}], "run_times": ["a search by a learned potential (OrbMol-v2, with a cheap continuum), with single points and forces by B3LYP-D4 in C-PCM water in PySCF, 2 runs (52 atoms): 4,917 to 5,055 s each on 16 vCPUs (AMD EPYC).", "relaxation of the likeliest forms by B3LYP-D4 in C-PCM water, in PySCF, 6 runs (42 to 49 atoms): 1,856 to 8,937 s each on 32 vCPUs (AMD EPYC, Intel Xeon).", "a search by a learned potential, with no result as it passed its time limit, 3 runs: 5,404 s each on 16 vCPUs (AMD EPYC).", "a search by a learned potential (OrbMol-v2, with a cheap continuum and a closed-shell stand-in for the centre), with single points and forces by B3LYP-D4 in C-PCM water in PySCF, 2 runs (52 to 54 atoms): 5,184 to 5,693 s each on 32 vCPUs (AMD EPYC).", "a search by a learned potential (OrbMol-v2, with a cheap continuum), with single points by B3LYP-D4 in C-PCM water in PySCF (3 atoms): 18 s on 8 vCPUs (AMD EPYC).", "relaxation of the likeliest forms by B3LYP-D4 in C-PCM water, in PySCF (3 atoms): 17 s on 4 vCPUs (AMD EPYC).", "vibrations by B3LYP-D4 in C-PCM water, in PySCF (3 atoms): 5 s on 4 vCPUs (AMD EPYC).", "def2-TZVPD single points in PySCF, in four functionals in SMD water, and in ωB97M-V also in C-PCM and a vacuum (3 atoms): 11 s on 4 vCPUs (AMD EPYC).", "def2-TZVPD single points in PySCF, in four functionals in SMD water, and in ωB97M-V also in C-PCM and a vacuum, 3 runs (42 to 46 atoms): 1,584 to 2,395 s each on 32 vCPUs (AMD EPYC, Intel Xeon).", "def2-TZVPD single points in PySCF, in four functionals in SMD water, and in ωB97M-V also in C-PCM and a vacuum, 8 runs (33 to 40 atoms): 1,319 to 3,637 s each on 16 vCPUs (AMD EPYC, Intel Xeon).", "vibrations by B3LYP-D4 in C-PCM water, in PySCF, 16 runs (33 to 40 atoms): 1,280 to 7,126 s each on 32 vCPUs (AMD EPYC, Intel Xeon).", "a search for forms with more bound waters by a learned potential (OrbMol-v2, with a cheap continuum), with single points by B3LYP-D4 in C-PCM water in PySCF, 2 runs (42 to 43 atoms): 700 to 1,233 s each on 16 vCPUs (AMD EPYC, Intel Xeon).", "a search of outer waters by a learned potential (OrbMol-v2, with a cheap continuum), 2 runs (75 to 76 atoms): 1,810 to 2,755 s each on 32 vCPUs (AMD EPYC).", "relaxation with outer waters by B3LYP-D4 in C-PCM water, in PySCF, 2 runs (76 atoms): 5,126 to 6,174 s each on 32 vCPUs (Intel Xeon).", "a search of outer waters by a learned potential (OrbMol-v2, with a cheap continuum), with a closed-shell stand-in for the centre, 2 runs (75 to 76 atoms): 2,242 to 2,296 s each on 32 vCPUs (AMD EPYC).", "def2-TZVPD single points in PySCF, in three functionals in SMD water, 2 runs (75 to 76 atoms): 2,354 to 3,076 s each on 60 vCPUs (Intel Xeon).", "vibrations with outer waters by B3LYP-D4 in C-PCM water, in PySCF, 25 runs (75 to 76 atoms): 2,869 to 5,866 s each on 32 vCPUs (AMD EPYC, Intel Xeon).", "a search by a learned potential (OrbMol-v2, with a cheap continuum), with single points by B3LYP-D4 in C-PCM water in PySCF (51 atoms): 4,008 s on 16 vCPUs (AMD EPYC).", "a search by a learned potential (OrbMol-v2, with a cheap continuum), with single points and forces by B3LYP-D4 in C-PCM water in PySCF (54 atoms): 5,022 s on 32 vCPUs (AMD EPYC).", "a search by a learned potential (OrbMol-v2, with a cheap continuum and a closed-shell stand-in for the centre), with single points by B3LYP-D4 in C-PCM water in PySCF (51 atoms): 3,686 s on 16 vCPUs (Intel Xeon).", "relaxation with outer waters in PySCF, with no result as it ran out of memory, 2 runs: 560 to 615 s each on 32 vCPUs (AMD EPYC, Intel Xeon).", "relaxation with outer waters by B3LYP-D4 in C-PCM water, in PySCF, 2 runs (75 atoms): 3,933 to 4,478 s each on 60 vCPUs (Intel Xeon)."]}